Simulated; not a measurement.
{"material": "amorphous Ho₀.₉Ta₀.₁O₁.₆ on 4H-SiC", "family": "amorphous insulators on GaN and silicon carbide", "design": {"channel": "4H-SiC", "host": "Ho", "guest": "Ta", "share": 0.1, "nitrogen": 0}, "what": "one periodic stack of partly crystallised Ho₀.₉Ta₀.₁O₁.₆ and 4H-SiC(0001), with two interfaces", "formula": "Ho31Ta3C120H24O66Si120", "method": "Quenched from the melt with the learned potential PET-MAD, and partly relaxed in r²SCAN (our DFT code) with the channel's inner planes held. The barriers use this stack's line-up, HSE06 edges for the channel, and dielectric-dependent PBE0 edges for the vibrating glass. The channel is two mirrored halves, whose backs are capped with hydrogen and face each other across a gap.", "check_against_measurements": {"summary": "Barriers for holes were compared with 18 photoemission values from three groups, mostly of simple oxides on GaN. A change of insulator within one group's values was 0.63 eV off, against 1.03 eV for predicting no change, but among the metal oxides alone it was hardly better than predicting no change. Barriers for electrons failed the same check (1.6 eV off, no better than no change), and oxynitrides, the interface's own dipole and the other properties are unchecked.", "properties": {"barrier for holes": {"bar": "missed, with an error in a change of 0.63 eV, where 0.5 was allowed and predicting no change gives 1.03", "least_change_taken_as_resolved": "0.65 eV"}}, "failed": {"barrier for electrons": "an error in a change of 1.63 eV, against a bar of 0.50 and 1.60 for predicting no change"}}, "known_limit": "Against 12 measured cases on GaN and SiC, ten of this method's conduction edges were within about 0.8 eV, as often high as low. MgO's was about 3 eV too low, and that of an oxide of Al and Ti 1.5 eV too high. So a change in the barrier for electrons between insulators was no better than predicting none. Where our DFT code holds a lanthanide's 4f shell in the core, it uses pslibrary's PAW files with an added f projector. That projector was set by agreement with VASP, so a repeat in VASP isn't wholly independent.", "caveats": ["The learned potential treated Ho as Y. DFT has Ho with its 4f shell in the core, so the edges leave out any 4f levels.", "By our own rule, a cell is partly crystallised if its cations' strongest Bragg peak is over half a perfect crystal's. Glassy ones have 0.15 to 0.4 of it, and some lie between.", "The hybrid's gaps of these glasses can miss those of real films by about 2 eV either way. Silica's is 9.9 eV against a measured 8.9 (Afanas'ev and Stesmans, 2000), and MgO's barriers on GaN are 2.3 eV for holes and 0.1 for electrons, against a measured 1.2 and 2.8 (Supardan and colleagues, 2019)."], "caution": "Some of these results are doubtful; see the notes after them.", "quench_ps": 13.8, "partly_crystallised": true, "strongest_bragg_peak_of_the_cations": 0.51, "barriers_ev": {"electrons": -0.182, "holes": 2.817}, "r2scan_gap_at_one_k_point_ev": 1.865, "largest_force_left_ev_angstrom": 0.092, "structure_from_learned_potential": {"lattice_angstrom": [[9.228, 5.328, 0.0], [-9.228, 5.328, 0.0], [0.0, 0.0, 45.253]], "sites_fractional": [["Si", 0.9958, 0.4955, 0.6058], ["Si", 0.165, 0.8322, 0.606], ["Si", 0.9996, 0.9972, 0.6057], ["Si", 0.1669, 0.3345, 0.6073], ["Si", 0.3333, 0.6674, 0.6066], ["Si", 0.3325, 0.1616, 0.6054], ["Si", 0.4981, 0.5004, 0.6063], ["Si", 0.6649, 0.8297, 0.6044], ["Si", 0.5026, 0.9991, 0.6057], ["Si", 0.6659, 0.3308, 0.6057], ["Si", 0.8321, 0.664, 0.605], ["Si", 0.8334, 0.1625, 0.6063], ["C", 0.1646, 0.6643, 0.5928], ["C", 0.3333, 0.9966, 0.5916], ["C", 0.1664, 0.1663, 0.5926], ["C", 0.3322, 0.5003, 0.5925], ["C", 0.4988, 0.8312, 0.5915], ["C", 0.4989, 0.3322, 0.5927], ["C", 0.6653, 0.6634, 0.5913], ["C", 0.8334, 0.9977, 0.5918], ["C", 0.6688, 0.1662, 0.592], ["C", 0.8316, 0.4972, 0.5915], ["C", 0.9991, 0.8315, 0.5917], ["C", 0.9991, 0.3305, 0.5924], ["Si", 0.1664, 0.6663, 0.5504], ["Si", 0.3332, 0.9992, 0.55], ["Si", 0.1665, 0.1668, 0.5504], ["Si", 0.333, 0.5001, 0.5504], ["Si", 0.4993, 0.8327, 0.55], ["Si", 0.4998, 0.3333, 0.5504], ["Si", 0.6662, 0.6658, 0.5498], ["Si", 0.8335, 0.9999, 0.55], ["Si", 0.6673, 0.1667, 0.5501], ["Si", 0.833, 0.4994, 0.5499], ["Si", 1.0, 0.8332, 0.55], ["Si", 0.9998, 0.3327, 0.5504], ["C", 0.1667, 0.5, 0.5362], ["C", 0.3333, 0.8333, 0.5362], ["C", 0.1667, 1.0, 0.5362], ["C", 0.3333, 0.3333, 0.5362], ["C", 0.5, 0.6667, 0.5362], ["C", 0.5, 0.1667, 0.5362], ["C", 0.6667, 0.5, 0.5362], ["C", 0.8333, 0.8333, 0.5362], ["C", 0.6667, 1.0, 0.5362], ["C", 0.8333, 0.3333, 0.5362], ["C", 0.0, 0.6667, 0.5362], ["C", 0.0, 0.1667, 0.5362], ["Si", 0.1667, 0.5, 0.4943], ["Si", 0.3333, 0.8333, 0.4943], ["Si", 0.1667, 1.0, 0.4943], ["Si", 0.3333, 0.3333, 0.4943], ["Si", 0.5, 0.6667, 0.4943], ["Si", 0.5, 0.1667, 0.4943], ["Si", 0.6667, 0.5, 0.4943], ["Si", 0.8333, 0.8333, 0.4943], ["Si", 0.6667, 1.0, 0.4943], ["Si", 0.8333, 0.3333, 0.4943], ["Si", 0.0, 0.6667, 0.4943], ["Si", 0.0, 0.1667, 0.4943], ["C", 0.1667, 0.6667, 0.4804], ["C", 0.3333, 0.0, 0.4804], ["C", 0.1667, 0.1667, 0.4804], ["C", 0.3333, 0.5, 0.4804], ["C", 0.5, 0.8333, 0.4804], ["C", 0.5, 0.3333, 0.4804], ["C", 0.6667, 0.6667, 0.4804], ["C", 0.8333, 0.0, 0.4804], ["C", 0.6667, 0.1667, 0.4804], ["C", 0.8333, 0.5, 0.4804], ["C", 0.0, 0.8333, 0.4804], ["C", 0.0, 0.3333, 0.4804], ["Si", 0.1667, 0.6667, 0.4387], ["Si", 0.3333, 0.0, 0.4387], ["Si", 0.1667, 0.1667, 0.4387], ["Si", 0.3333, 0.5, 0.4387], ["Si", 0.5, 0.8333, 0.4387], ["Si", 0.5, 0.3333, 0.4387], ["Si", 0.6667, 0.6667, 0.4387], ["Si", 0.8333, 0.0, 0.4387], ["Si", 0.6667, 0.1667, 0.4387], ["Si", 0.8333, 0.5, 0.4387], ["Si", 0.0, 0.8333, 0.4387], ["Si", 0.0, 0.3333, 0.4387], ["C", 1.0, 0.5, 0.4249], ["C", 0.1667, 0.8333, 0.4249], ["C", 0.0, 0.0, 0.4249], ["C", 0.1667, 0.3333, 0.4249], ["C", 0.3333, 0.6667, 0.4249], ["C", 0.3333, 0.1667, 0.4249], ["C", 0.5, 0.5, 0.4249], ["C", 0.6667, 0.8333, 0.4249], ["C", 0.5, 1.0, 0.4249], ["C", 0.6667, 0.3333, 0.4249], ["C", 0.8333, 0.6667, 0.4249], ["C", 0.8333, 0.1667, 0.4249], ["Si", 1.0, 0.5, 0.383], ["Si", 0.1667, 0.8333, 0.383], ["Si", 0.0, 0.0, 0.383], ["Si", 0.1667, 0.3333, 0.383], ["Si", 0.3333, 0.6667, 0.383], ["Si", 0.3333, 0.1667, 0.383], ["Si", 0.5, 0.5, 0.383], ["Si", 0.6667, 0.8333, 0.383], ["Si", 0.5, 1.0, 0.383], ["Si", 0.6667, 0.3333, 0.383], ["Si", 0.8333, 0.6667, 0.383], ["Si", 0.8333, 0.1667, 0.383], ["C", 0.1667, 0.6667, 0.3691], ["C", 0.3333, 0.0, 0.3691], ["C", 0.1667, 0.1667, 0.3691], ["C", 0.3333, 0.5, 0.3691], ["C", 0.5, 0.8333, 0.3691], ["C", 0.5, 0.3333, 0.3691], ["C", 0.6667, 0.6667, 0.3691], ["C", 0.8333, 0.0, 0.3691], ["C", 0.6667, 0.1667, 0.3691], ["C", 0.8333, 0.5, 0.3691], ["C", 0.0, 0.8333, 0.3691], ["C", 0.0, 0.3333, 0.3691], ["H", 0.1667, 0.6667, 0.3454], ["H", 0.3333, 0.0, 0.3454], ["H", 0.1667, 0.1667, 0.3454], ["H", 0.3333, 0.5, 0.3454], ["H", 0.5, 0.8333, 0.3454], ["H", 0.5, 0.3333, 0.3454], ["H", 0.6667, 0.6667, 0.3454], ["H", 0.8333, 0.0, 0.3454], ["H", 0.6667, 0.1667, 0.3454], ["H", 0.8333, 0.5, 0.3454], ["H", 0.0, 0.8333, 0.3454], ["H", 0.0, 0.3333, 0.3454], ["Si", 0.0068, 0.5093, 0.9996], ["Si", 0.1719, 0.8401, 0.0005], ["Si", 0.0039, 0.0063, 0.9992], ["Si", 0.1646, 0.337, 0.9987], ["Si", 0.3346, 0.6715, 0.9981], ["Si", 0.3334, 0.1703, 0.001], ["Si", 0.5033, 0.4991, 0.9989], ["Si", 0.6734, 0.835, 0.998], ["Si", 0.5043, 0.0027, 0.9998], ["Si", 0.6689, 0.3335, 0.0013], ["Si", 0.8336, 0.6632, 0.0003], ["Si", 0.8331, 0.1695, 0.9992], ["C", 0.1719, 0.6728, 0.0139], ["C", 0.3366, 0.0043, 0.0143], ["C", 0.1675, 0.172, 0.014], ["C", 0.3357, 0.5034, 0.0118], ["C", 0.5038, 0.8336, 0.0124], ["C", 0.5021, 0.3354, 0.0143], ["C", 0.6681, 0.6666, 0.0134], ["C", 0.8351, 0.0025, 0.0131], ["C", 0.6681, 0.1679, 0.0145], ["C", 0.8369, 0.5007, 0.0143], ["C", 0.001, 0.8352, 0.013], ["C", 0.001, 0.3385, 0.0134], ["Si", 0.1679, 0.6676, 0.0556], ["Si", 0.3339, 0.0007, 0.0557], ["Si", 0.1663, 0.1677, 0.0555], ["Si", 0.3339, 0.5008, 0.0547], ["Si", 0.5007, 0.833, 0.0548], ["Si", 0.5003, 0.3338, 0.0558], ["Si", 0.6667, 0.6667, 0.0552], ["Si", 0.8334, 0.0002, 0.055], ["Si", 0.6669, 0.1667, 0.0557], ["Si", 0.8342, 0.5, 0.0558], ["Si", 0.0, 0.8337, 0.0552], ["Si", 0.0001, 0.3342, 0.0551], ["C", 0.1667, 0.5, 0.0694], ["C", 0.3333, 0.8333, 0.0694], ["C", 0.1667, 1.0, 0.0694], ["C", 0.3333, 0.3333, 0.0694], ["C", 0.5, 0.6667, 0.0694], ["C", 0.5, 0.1667, 0.0694], ["C", 0.6667, 0.5, 0.0694], ["C", 0.8333, 0.8333, 0.0694], ["C", 0.6667, 1.0, 0.0694], ["C", 0.8333, 0.3333, 0.0694], ["C", 0.0, 0.6667, 0.0694], ["C", 0.0, 0.1667, 0.0694], ["Si", 0.1667, 0.5, 0.1113], ["Si", 0.3333, 0.8333, 0.1113], ["Si", 0.1667, 1.0, 0.1113], ["Si", 0.3333, 0.3333, 0.1113], ["Si", 0.5, 0.6667, 0.1113], ["Si", 0.5, 0.1667, 0.1113], ["Si", 0.6667, 0.5, 0.1113], ["Si", 0.8333, 0.8333, 0.1113], ["Si", 0.6667, 1.0, 0.1113], ["Si", 0.8333, 0.3333, 0.1113], ["Si", 0.0, 0.6667, 0.1113], ["Si", 0.0, 0.1667, 0.1113], ["C", 0.1667, 0.6667, 0.1252], ["C", 0.3333, 0.0, 0.1252], ["C", 0.1667, 0.1667, 0.1252], ["C", 0.3333, 0.5, 0.1252], ["C", 0.5, 0.8333, 0.1252], ["C", 0.5, 0.3333, 0.1252], ["C", 0.6667, 0.6667, 0.1252], ["C", 0.8333, 0.0, 0.1252], ["C", 0.6667, 0.1667, 0.1252], ["C", 0.8333, 0.5, 0.1252], ["C", 0.0, 0.8333, 0.1252], ["C", 0.0, 0.3333, 0.1252], ["Si", 0.1667, 0.6667, 0.1669], ["Si", 0.3333, 0.0, 0.1669], ["Si", 0.1667, 0.1667, 0.1669], ["Si", 0.3333, 0.5, 0.1669], ["Si", 0.5, 0.8333, 0.1669], ["Si", 0.5, 0.3333, 0.1669], ["Si", 0.6667, 0.6667, 0.1669], ["Si", 0.8333, 0.0, 0.1669], ["Si", 0.6667, 0.1667, 0.1669], ["Si", 0.8333, 0.5, 0.1669], ["Si", 0.0, 0.8333, 0.1669], ["Si", 0.0, 0.3333, 0.1669], ["C", 1.0, 0.5, 0.1807], ["C", 0.1667, 0.8333, 0.1807], ["C", 0.0, 0.0, 0.1807], ["C", 0.1667, 0.3333, 0.1807], ["C", 0.3333, 0.6667, 0.1807], ["C", 0.3333, 0.1667, 0.1807], ["C", 0.5, 0.5, 0.1807], ["C", 0.6667, 0.8333, 0.1807], ["C", 0.5, 1.0, 0.1807], ["C", 0.6667, 0.3333, 0.1807], ["C", 0.8333, 0.6667, 0.1807], ["C", 0.8333, 0.1667, 0.1807], ["Si", 1.0, 0.5, 0.2226], ["Si", 0.1667, 0.8333, 0.2226], ["Si", 0.0, 0.0, 0.2226], ["Si", 0.1667, 0.3333, 0.2226], ["Si", 0.3333, 0.6667, 0.2226], ["Si", 0.3333, 0.1667, 0.2226], ["Si", 0.5, 0.5, 0.2226], ["Si", 0.6667, 0.8333, 0.2226], ["Si", 0.5, 1.0, 0.2226], ["Si", 0.6667, 0.3333, 0.2226], ["Si", 0.8333, 0.6667, 0.2226], ["Si", 0.8333, 0.1667, 0.2226], ["C", 0.1667, 0.6667, 0.2365], ["C", 0.3333, 0.0, 0.2365], ["C", 0.1667, 0.1667, 0.2365], ["C", 0.3333, 0.5, 0.2365], ["C", 0.5, 0.8333, 0.2365], ["C", 0.5, 0.3333, 0.2365], ["C", 0.6667, 0.6667, 0.2365], ["C", 0.8333, 0.0, 0.2365], ["C", 0.6667, 0.1667, 0.2365], ["C", 0.8333, 0.5, 0.2365], ["C", 0.0, 0.8333, 0.2365], ["C", 0.0, 0.3333, 0.2365], ["H", 0.1667, 0.6667, 0.2601], ["H", 0.3333, 0.0, 0.2601], ["H", 0.1667, 0.1667, 0.2601], ["H", 0.3333, 0.5, 0.2601], ["H", 0.5, 0.8333, 0.2601], ["H", 0.5, 0.3333, 0.2601], ["H", 0.6667, 0.6667, 0.2601], ["H", 0.8333, 0.0, 0.2601], ["H", 0.6667, 0.1667, 0.2601], ["H", 0.8333, 0.5, 0.2601], ["H", 0.0, 0.8333, 0.2601], ["H", 0.0, 0.3333, 0.2601], ["Ho", 0.5056, 0.6827, 0.6757], ["O", 0.9448, 0.9671, 0.7935], ["Ho", 0.4595, 0.2401, 0.7372], ["O", 0.0338, 0.7468, 0.9143], ["O", 0.3538, 0.4658, 0.9011], ["O", 0.8065, 0.4333, 0.9091], ["Ho", 0.861, 0.3357, 0.7439], ["O", 0.3271, 0.677, 0.9605], ["O", 0.7175, 0.4166, 0.7566], ["O", 0.8315, 0.6583, 0.6411], ["Ho", 0.1528, 0.5742, 0.676], ["Ho", 0.4339, 0.0069, 0.7975], ["O", 0.5111, 0.7361, 0.8881], ["O", 0.8303, 0.178, 0.9638], ["Ho", 0.9649, 0.3418, 0.9344], ["Ho", 0.8083, 0.9685, 0.6729], ["O", 0.7424, 0.728, 0.6924], ["O", 0.4201, 0.018, 0.8462], ["O", 0.3217, 0.5141, 0.7833], ["Ho", 0.6541, 0.4905, 0.6715], ["O", 0.3361, 0.8573, 0.9098], ["Ho", 0.9585, 0.7737, 0.8049], ["O", 0.6694, 0.3401, 0.9651], ["Ho", 0.6098, 0.9978, 0.7374], ["O", 0.154, 0.3411, 0.9625], ["O", 0.8565, 0.5408, 0.6978], ["Ho", 0.7522, 0.6143, 0.7367], ["O", 0.425, 0.7317, 0.8358], ["O", 0.6005, 0.8966, 0.6971], ["O", 0.7724, 0.0598, 0.8487], ["Ho", 0.5316, 0.6762, 0.7998], ["O", 0.1699, 0.3388, 0.6435], ["O", 0.909, 0.5226, 0.8242], ["O", 0.1786, 0.7762, 0.6972], ["O", 0.0812, 0.5309, 0.7584], ["O", 0.852, 0.1112, 0.7485], ["O", 0.1886, 0.7965, 0.7954], ["Ta", 0.6689, 0.4565, 0.9324], ["O", 0.0281, 0.5356, 0.9633], ["O", 0.6836, 0.8228, 0.9616], ["Ho", 0.9777, 0.7806, 0.6774], ["O", 0.6948, 0.6332, 0.9146], ["O", 0.3349, 0.67, 0.6434], ["O", 0.6622, 0.8247, 0.6403], ["O", 0.3277, 0.1465, 0.6416], ["O", 0.5103, 0.0038, 0.6412], ["Ho", 0.1845, 0.1775, 0.6705], ["O", 0.5026, 0.306, 0.9159], ["O", 0.038, 0.2307, 0.9042], ["O", 0.2196, 0.2348, 0.753], ["O", 0.0319, 0.2915, 0.8066], ["Ta", 0.3769, 0.5617, 0.8649], ["O", 0.9851, 0.4831, 0.6422], ["Ho", 0.213, 0.4358, 0.7396], ["Ho", 0.0182, 0.2209, 0.8579], ["O", 0.112, 0.5565, 0.9055], ["O", 0.3283, 0.1745, 0.9652], ["Ho", 0.9596, 0.5956, 0.877], ["O", 0.9992, 0.9933, 0.6425], ["O", 0.7136, 0.6306, 0.7894], ["Ho", 0.5065, 0.6629, 0.9337], ["O", 0.2181, 0.0622, 0.9079], ["Ho", 0.8983, 0.829, 0.9356], ["Ho", 0.012, 0.0301, 0.747], ["Ta", 0.181, 0.7141, 0.9328], ["O", 0.5387, 0.452, 0.7153], ["O", 0.1606, 0.8339, 0.6425], ["O", 0.984, 0.7982, 0.7483], ["O", 0.3968, 0.9845, 0.7482], ["Ho", 0.2694, 0.2911, 0.8034], ["O", 0.8259, 0.6446, 0.9641], ["O", 0.5011, 0.5112, 0.6429], ["O", 0.3255, 0.1317, 0.6997], ["O", 0.1848, 0.8463, 0.964], ["O", 0.4394, 0.2308, 0.7914], ["O", 0.0163, 0.7987, 0.852], ["Ho", 0.3536, 0.9799, 0.6718], ["O", 0.5066, 0.0057, 0.9645], ["O", 0.0126, 0.3679, 0.7045], ["O", 0.1762, 0.162, 0.8435], ["Ho", 0.1753, 0.7744, 0.7461], ["O", 0.5828, 0.8926, 0.7835], ["Ho", 0.5441, 0.9252, 0.8643], ["Ho", 0.1219, 0.537, 0.8075], ["Ho", 0.2131, 0.9972, 0.8644], ["O", 0.3222, 0.5855, 0.7058], ["O", 0.6725, 0.2073, 0.7133], ["Ho", 0.4056, 0.0752, 0.9343], ["O", 0.0041, 0.0068, 0.6984], ["O", 0.4539, 0.4899, 0.8362], ["O", 0.5092, 0.4923, 0.9621], ["O", 0.6862, 0.1915, 0.7885], ["O", 0.0109, 0.01, 0.9634], ["O", 0.6701, 0.3334, 0.6424], ["Ho", 0.2409, 0.2584, 0.928], ["Ho", 0.8144, 0.0812, 0.7996], ["O", 0.1792, 0.4738, 0.8523], ["Ho", 0.8193, 0.3078, 0.6728], ["Ho", 0.6799, 0.3921, 0.8023], ["O", 0.8334, 0.1535, 0.6433]]}, "structure_after_r2scan": {"lattice_angstrom": [[9.228, 5.328, 0.0], [-9.228, 5.328, 0.0], [0.0, 0.0, 45.253]], "sites_fractional": [["Si", 0.9965, 0.4958, 0.6053], ["Si", 0.1648, 0.8306, 0.6061], ["Si", 0.9977, 0.9942, 0.606], ["Si", 0.1659, 0.3337, 0.6069], ["Si", 0.3333, 0.6658, 0.6069], ["Si", 0.3304, 0.1605, 0.6054], ["Si", 0.498, 0.499, 0.6067], ["Si", 0.6624, 0.8273, 0.605], ["Si", 0.5013, 0.9982, 0.6063], ["Si", 0.6656, 0.3305, 0.6056], ["Si", 0.832, 0.6625, 0.6055], ["Si", 0.8328, 0.1603, 0.6055], ["C", 0.1653, 0.6638, 0.5928], ["C", 0.3326, 0.9961, 0.5919], ["C", 0.1642, 0.1643, 0.5927], ["C", 0.3326, 0.4992, 0.5926], ["C", 0.4981, 0.8308, 0.5919], ["C", 0.4978, 0.3308, 0.593], ["C", 0.6653, 0.6626, 0.5918], ["C", 0.8317, 0.9947, 0.592], ["C", 0.6676, 0.1649, 0.5922], ["C", 0.8314, 0.4968, 0.5915], ["C", 0.9988, 0.8299, 0.592], ["C", 0.9983, 0.3298, 0.5922], ["Si", 0.1667, 0.6663, 0.5504], ["Si", 0.3331, 0.9989, 0.5501], ["Si", 0.166, 0.1663, 0.5504], ["Si", 0.3333, 0.5, 0.5505], ["Si", 0.4992, 0.8326, 0.5502], ["Si", 0.4996, 0.3331, 0.5504], ["Si", 0.6662, 0.6656, 0.5501], ["Si", 0.8331, 0.9991, 0.55], ["Si", 0.6669, 0.1665, 0.5502], ["Si", 0.8329, 0.4993, 0.5499], ["Si", 0.9998, 0.8328, 0.5501], ["Si", 0.9997, 0.3326, 0.5502], ["C", 0.1667, 0.5, 0.5362], ["C", 0.3333, 0.8333, 0.5362], ["C", 0.1667, 1.0, 0.5362], ["C", 0.3333, 0.3333, 0.5362], ["C", 0.5, 0.6667, 0.5362], ["C", 0.5, 0.1667, 0.5362], ["C", 0.6667, 0.5, 0.5362], ["C", 0.8333, 0.8333, 0.5362], ["C", 0.6667, 1.0, 0.5362], ["C", 0.8333, 0.3333, 0.5362], ["C", 0.0, 0.6667, 0.5362], ["C", 0.0, 0.1667, 0.5362], ["Si", 0.1667, 0.5, 0.4943], ["Si", 0.3333, 0.8333, 0.4943], ["Si", 0.1667, 1.0, 0.4943], ["Si", 0.3333, 0.3333, 0.4943], ["Si", 0.5, 0.6667, 0.4943], ["Si", 0.5, 0.1667, 0.4943], ["Si", 0.6667, 0.5, 0.4943], ["Si", 0.8333, 0.8333, 0.4943], ["Si", 0.6667, 1.0, 0.4943], ["Si", 0.8333, 0.3333, 0.4943], ["Si", 0.0, 0.6667, 0.4943], ["Si", 0.0, 0.1667, 0.4943], ["C", 0.1667, 0.6667, 0.4804], ["C", 0.3333, 0.0, 0.4804], ["C", 0.1667, 0.1667, 0.4804], ["C", 0.3333, 0.5, 0.4804], ["C", 0.5, 0.8333, 0.4804], ["C", 0.5, 0.3333, 0.4804], ["C", 0.6667, 0.6667, 0.4804], ["C", 0.8333, 0.0, 0.4804], ["C", 0.6667, 0.1667, 0.4804], ["C", 0.8333, 0.5, 0.4804], ["C", 0.0, 0.8333, 0.4804], ["C", 0.0, 0.3333, 0.4804], ["Si", 0.1667, 0.6667, 0.4387], ["Si", 0.3333, 0.0, 0.4387], ["Si", 0.1667, 0.1667, 0.4387], ["Si", 0.3333, 0.5, 0.4387], ["Si", 0.5, 0.8333, 0.4387], ["Si", 0.5, 0.3333, 0.4387], ["Si", 0.6667, 0.6667, 0.4387], ["Si", 0.8333, 0.0, 0.4387], ["Si", 0.6667, 0.1667, 0.4387], ["Si", 0.8333, 0.5, 0.4387], ["Si", 0.0, 0.8333, 0.4387], ["Si", 0.0, 0.3333, 0.4387], ["C", 1.0, 0.5, 0.4249], ["C", 0.1667, 0.8333, 0.4249], ["C", 0.0, 0.0, 0.4249], ["C", 0.1667, 0.3333, 0.4249], ["C", 0.3333, 0.6667, 0.4249], ["C", 0.3333, 0.1667, 0.4249], ["C", 0.5, 0.5, 0.4249], ["C", 0.6667, 0.8333, 0.4249], ["C", 0.5, 1.0, 0.4249], ["C", 0.6667, 0.3333, 0.4249], ["C", 0.8333, 0.6667, 0.4249], ["C", 0.8333, 0.1667, 0.4249], ["Si", 1.0, 0.5, 0.383], ["Si", 0.1667, 0.8333, 0.383], ["Si", 0.0, 0.0, 0.383], ["Si", 0.1667, 0.3333, 0.383], ["Si", 0.3333, 0.6667, 0.383], ["Si", 0.3333, 0.1667, 0.383], ["Si", 0.5, 0.5, 0.383], ["Si", 0.6667, 0.8333, 0.383], ["Si", 0.5, 1.0, 0.383], ["Si", 0.6667, 0.3333, 0.383], ["Si", 0.8333, 0.6667, 0.383], ["Si", 0.8333, 0.1667, 0.383], ["C", 0.1667, 0.6667, 0.3691], ["C", 0.3333, 0.0, 0.3691], ["C", 0.1667, 0.1667, 0.3691], ["C", 0.3333, 0.5, 0.3691], ["C", 0.5, 0.8333, 0.3691], ["C", 0.5, 0.3333, 0.3691], ["C", 0.6667, 0.6667, 0.3691], ["C", 0.8333, 0.0, 0.3691], ["C", 0.6667, 0.1667, 0.3691], ["C", 0.8333, 0.5, 0.3691], ["C", 0.0, 0.8333, 0.3691], ["C", 0.0, 0.3333, 0.3691], ["H", 0.1667, 0.6667, 0.3454], ["H", 0.3333, 0.0, 0.3454], ["H", 0.1667, 0.1667, 0.3454], ["H", 0.3333, 0.5, 0.3454], ["H", 0.5, 0.8333, 0.3454], ["H", 0.5, 0.3333, 0.3454], ["H", 0.6667, 0.6667, 0.3454], ["H", 0.8333, 0.0, 0.3454], ["H", 0.6667, 0.1667, 0.3454], ["H", 0.8333, 0.5, 0.3454], ["H", 0.0, 0.8333, 0.3454], ["H", 0.0, 0.3333, 0.3454], ["Si", 0.0052, 0.5093, 0.9999], ["Si", 0.1704, 0.8404, 0.0009], ["Si", 0.0016, 0.0049, 0.9992], ["Si", 0.164, 0.3361, 0.9987], ["Si", 0.3331, 0.6715, 0.9984], ["Si", 0.3313, 0.1704, 0.0007], ["Si", 0.5011, 0.4997, 0.9988], ["Si", 0.6712, 0.8352, 0.9981], ["Si", 0.5031, 0.004, 0.9994], ["Si", 0.6675, 0.3341, 0.001], ["Si", 0.8317, 0.6631, 0.0004], ["Si", 0.8317, 0.1694, 0.999], ["C", 0.1705, 0.6729, 0.014], ["C", 0.3356, 0.005, 0.0141], ["C", 0.1657, 0.1711, 0.0138], ["C", 0.3341, 0.5032, 0.0117], ["C", 0.5024, 0.8346, 0.0122], ["C", 0.5005, 0.3355, 0.0139], ["C", 0.6666, 0.6669, 0.0132], ["C", 0.8337, 0.0025, 0.0129], ["C", 0.6673, 0.1686, 0.0142], ["C", 0.8354, 0.5007, 0.0141], ["C", 0.9995, 0.8345, 0.013], ["C", 0.0004, 0.3383, 0.0131], ["Si", 0.1677, 0.6676, 0.0557], ["Si", 0.3338, 0.0009, 0.0556], ["Si", 0.166, 0.1675, 0.0554], ["Si", 0.3336, 0.5007, 0.0547], ["Si", 0.5005, 0.8332, 0.0548], ["Si", 0.5, 0.3337, 0.0556], ["Si", 0.6663, 0.6666, 0.0552], ["Si", 0.833, 0.0002, 0.055], ["Si", 0.6667, 0.1668, 0.0556], ["Si", 0.8339, 0.4998, 0.0558], ["Si", 0.9996, 0.8334, 0.0553], ["Si", 0.9998, 0.334, 0.0551], ["C", 0.1667, 0.5, 0.0694], ["C", 0.3333, 0.8333, 0.0694], ["C", 0.1667, 1.0, 0.0694], ["C", 0.3333, 0.3333, 0.0694], ["C", 0.5, 0.6667, 0.0694], ["C", 0.5, 0.1667, 0.0694], ["C", 0.6667, 0.5, 0.0694], ["C", 0.8333, 0.8333, 0.0694], ["C", 0.6667, 1.0, 0.0694], ["C", 0.8333, 0.3333, 0.0694], ["C", 0.0, 0.6667, 0.0694], ["C", 0.0, 0.1667, 0.0694], ["Si", 0.1667, 0.5, 0.1113], ["Si", 0.3333, 0.8333, 0.1113], ["Si", 0.1667, 1.0, 0.1113], ["Si", 0.3333, 0.3333, 0.1113], ["Si", 0.5, 0.6667, 0.1113], ["Si", 0.5, 0.1667, 0.1113], ["Si", 0.6667, 0.5, 0.1113], ["Si", 0.8333, 0.8333, 0.1113], ["Si", 0.6667, 1.0, 0.1113], ["Si", 0.8333, 0.3333, 0.1113], ["Si", 0.0, 0.6667, 0.1113], ["Si", 0.0, 0.1667, 0.1113], ["C", 0.1667, 0.6667, 0.1252], ["C", 0.3333, 0.0, 0.1252], ["C", 0.1667, 0.1667, 0.1252], ["C", 0.3333, 0.5, 0.1252], ["C", 0.5, 0.8333, 0.1252], ["C", 0.5, 0.3333, 0.1252], ["C", 0.6667, 0.6667, 0.1252], ["C", 0.8333, 0.0, 0.1252], ["C", 0.6667, 0.1667, 0.1252], ["C", 0.8333, 0.5, 0.1252], ["C", 0.0, 0.8333, 0.1252], ["C", 0.0, 0.3333, 0.1252], ["Si", 0.1667, 0.6667, 0.1669], ["Si", 0.3333, 0.0, 0.1669], ["Si", 0.1667, 0.1667, 0.1669], ["Si", 0.3333, 0.5, 0.1669], ["Si", 0.5, 0.8333, 0.1669], ["Si", 0.5, 0.3333, 0.1669], ["Si", 0.6667, 0.6667, 0.1669], ["Si", 0.8333, 0.0, 0.1669], ["Si", 0.6667, 0.1667, 0.1669], ["Si", 0.8333, 0.5, 0.1669], ["Si", 0.0, 0.8333, 0.1669], ["Si", 0.0, 0.3333, 0.1669], ["C", 1.0, 0.5, 0.1807], ["C", 0.1667, 0.8333, 0.1807], ["C", 0.0, 0.0, 0.1807], ["C", 0.1667, 0.3333, 0.1807], ["C", 0.3333, 0.6667, 0.1807], ["C", 0.3333, 0.1667, 0.1807], ["C", 0.5, 0.5, 0.1807], ["C", 0.6667, 0.8333, 0.1807], ["C", 0.5, 1.0, 0.1807], ["C", 0.6667, 0.3333, 0.1807], ["C", 0.8333, 0.6667, 0.1807], ["C", 0.8333, 0.1667, 0.1807], ["Si", 1.0, 0.5, 0.2226], ["Si", 0.1667, 0.8333, 0.2226], ["Si", 0.0, 0.0, 0.2226], ["Si", 0.1667, 0.3333, 0.2226], ["Si", 0.3333, 0.6667, 0.2226], ["Si", 0.3333, 0.1667, 0.2226], ["Si", 0.5, 0.5, 0.2226], ["Si", 0.6667, 0.8333, 0.2226], ["Si", 0.5, 1.0, 0.2226], ["Si", 0.6667, 0.3333, 0.2226], ["Si", 0.8333, 0.6667, 0.2226], ["Si", 0.8333, 0.1667, 0.2226], ["C", 0.1667, 0.6667, 0.2365], ["C", 0.3333, 0.0, 0.2365], ["C", 0.1667, 0.1667, 0.2365], ["C", 0.3333, 0.5, 0.2365], ["C", 0.5, 0.8333, 0.2365], ["C", 0.5, 0.3333, 0.2365], ["C", 0.6667, 0.6667, 0.2365], ["C", 0.8333, 0.0, 0.2365], ["C", 0.6667, 0.1667, 0.2365], ["C", 0.8333, 0.5, 0.2365], ["C", 0.0, 0.8333, 0.2365], ["C", 0.0, 0.3333, 0.2365], ["H", 0.1667, 0.6667, 0.2601], ["H", 0.3333, 0.0, 0.2601], ["H", 0.1667, 0.1667, 0.2601], ["H", 0.3333, 0.5, 0.2601], ["H", 0.5, 0.8333, 0.2601], ["H", 0.5, 0.3333, 0.2601], ["H", 0.6667, 0.6667, 0.2601], ["H", 0.8333, 0.0, 0.2601], ["H", 0.6667, 0.1667, 0.2601], ["H", 0.8333, 0.5, 0.2601], ["H", 0.0, 0.8333, 0.2601], ["H", 0.0, 0.3333, 0.2601], ["Ho", 0.4996, 0.6727, 0.6769], ["O", 0.9245, 0.9733, 0.7923], ["Ho", 0.431, 0.2561, 0.738], ["O", 0.0299, 0.7504, 0.9153], ["O", 0.3501, 0.4718, 0.899], ["O", 0.7978, 0.4416, 0.9075], ["Ho", 0.8538, 0.3683, 0.7371], ["O", 0.3244, 0.676, 0.9606], ["O", 0.6883, 0.4129, 0.7545], ["O", 0.8329, 0.6565, 0.6418], ["Ho", 0.1553, 0.601, 0.675], ["Ho", 0.4344, 0.0293, 0.7973], ["O", 0.5046, 0.7449, 0.888], ["O", 0.8306, 0.1789, 0.9634], ["Ho", 0.9749, 0.3425, 0.936], ["Ho", 0.7946, 0.9649, 0.6732], ["O", 0.7431, 0.73, 0.6914], ["O", 0.4082, 0.0197, 0.8459], ["O", 0.3108, 0.5327, 0.7816], ["Ho", 0.6581, 0.4916, 0.6719], ["O", 0.3328, 0.8571, 0.911], ["Ho", 0.9481, 0.7802, 0.8047], ["O", 0.6677, 0.343, 0.9646], ["Ho", 0.6069, 0.0153, 0.7362], ["O", 0.1547, 0.3394, 0.9621], ["O", 0.8515, 0.5425, 0.7018], ["Ho", 0.7422, 0.6237, 0.7364], ["O", 0.4366, 0.753, 0.8352], ["O", 0.5999, 0.888, 0.7003], ["O", 0.7706, 0.0745, 0.8485], ["Ho", 0.5218, 0.6922, 0.798], ["O", 0.1664, 0.337, 0.643], ["O", 0.8965, 0.5381, 0.8184], ["O", 0.1728, 0.7952, 0.6975], ["O", 0.0706, 0.5467, 0.7566], ["O", 0.848, 0.1399, 0.7488], ["O", 0.1734, 0.8045, 0.7948], ["Ta", 0.6628, 0.4589, 0.9325], ["O", 0.0272, 0.5359, 0.9634], ["O", 0.679, 0.8216, 0.9614], ["Ho", 0.9741, 0.7942, 0.6771], ["O", 0.6864, 0.6362, 0.9147], ["O", 0.3351, 0.6676, 0.6438], ["O", 0.6545, 0.8194, 0.641], ["O", 0.3194, 0.1442, 0.6417], ["O", 0.5061, 0.0036, 0.6421], ["Ho", 0.1724, 0.1765, 0.6695], ["O", 0.495, 0.3073, 0.9163], ["O", 0.0434, 0.2382, 0.9034], ["O", 0.2097, 0.2489, 0.7523], ["O", 0.0259, 0.3058, 0.8067], ["Ta", 0.3717, 0.5751, 0.864], ["O", 0.9884, 0.4882, 0.6418], ["Ho", 0.1977, 0.4495, 0.7384], ["Ho", 0.0129, 0.234, 0.8578], ["O", 0.1055, 0.5582, 0.9059], ["O", 0.3225, 0.174, 0.9647], ["Ho", 0.961, 0.607, 0.8791], ["O", 0.9945, 0.9861, 0.6431], ["O", 0.6992, 0.6381, 0.7872], ["Ho", 0.5034, 0.667, 0.9336], ["O", 0.2176, 0.0684, 0.9061], ["Ho", 0.8884, 0.8264, 0.936], ["Ho", 0.9982, 0.045, 0.7474], ["Ta", 0.1792, 0.7143, 0.934], ["O", 0.5278, 0.4689, 0.7133], ["O", 0.1613, 0.8305, 0.643], ["O", 0.9751, 0.8108, 0.7482], ["O", 0.3935, 0.0051, 0.7478], ["Ho", 0.26, 0.3121, 0.8035], ["O", 0.8221, 0.6447, 0.9639], ["O", 0.5028, 0.5082, 0.6435], ["O", 0.3177, 0.1445, 0.6994], ["O", 0.1844, 0.8485, 0.9642], ["O", 0.4222, 0.2435, 0.791], ["O", 0.012, 0.8064, 0.8515], ["Ho", 0.3503, 0.9936, 0.6713], ["O", 0.5043, 0.0093, 0.964], ["O", 0.0151, 0.3887, 0.7021], ["O", 0.166, 0.1737, 0.8421], ["Ho", 0.168, 0.7926, 0.7463], ["O", 0.5782, 0.9101, 0.7815], ["Ho", 0.5413, 0.9375, 0.8646], ["Ho", 0.1044, 0.5483, 0.8059], ["Ho", 0.206, 0.0096, 0.8624], ["O", 0.314, 0.6006, 0.7058], ["O", 0.6804, 0.2114, 0.7079], ["Ho", 0.396, 0.0725, 0.9346], ["O", 0.9919, 0.015, 0.6989], ["O", 0.4405, 0.4999, 0.8339], ["O", 0.5041, 0.4947, 0.9616], ["O", 0.6647, 0.1998, 0.7936], ["O", 0.0052, 0.0043, 0.9634], ["O", 0.6718, 0.3359, 0.6424], ["Ho", 0.2471, 0.2652, 0.9269], ["Ho", 0.8066, 0.101, 0.7994], ["O", 0.1749, 0.4969, 0.8509], ["Ho", 0.828, 0.3083, 0.6693], ["Ho", 0.6651, 0.4042, 0.8008], ["O", 0.8334, 0.148, 0.6426]]}, "definitions": "The barrier for holes is the channel's valence edge less the insulator's, and that for electrons is the insulator's conduction edge less the channel's. By our own rule, the glass's valence edge passes over one filled level for every 20 anions, which in oxides usually puts it 0.2 to 0.7 eV under the highest, and with nitrogen can put it further. Its conduction edge passes over up to as many empty levels that are spread over fewer than ten atoms.", "notes_on_the_results": {"caveats": ["Half or more of this design's stacks partly crystallised, so its mean barriers aren't those of a wholly amorphous insulator."]}, "run_times": ["r²SCAN and HSE06 on the channel's crystal in our DFT code (8 atoms): 8 s on 16 vCPUs (Intel Xeon).", "melt, quench and vibrations of the glass with PET-MAD, 6 runs (99 atoms): 1,406 to 3,308 s each on 4 vCPUs (AMD EPYC).", "r²SCAN relaxation of the glass in our DFT code, 6 runs (99 atoms): 141 to 922 s each on 16 vCPUs (Intel Xeon).", "levels of the glass in our DFT code, once with HSE06 and twice with dielectric-dependent PBE0, 6 runs (99 atoms): 280 to 731 s each on 16 vCPUs (Intel Xeon).", "melt and quench of the insulator on the channel with PET-MAD, 10 runs (268 atoms): 1,017 to 1,616 s each on 16 vCPUs (AMD EPYC).", "r²SCAN relaxation of the stack in our DFT code, 10 runs (364 atoms): 247 to 545 s each on 16 vCPUs (Intel Xeon)."]}